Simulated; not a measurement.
{"formula": "MnAl2Ge", "space_group": "Cmcm", "property": "relaxed structure and formation energy", "method": {"name": "r²SCAN", "program": "dft", "known_error": "On magnetic metals in our tests, it missed measured formation enthalpies by 0.08 eV per atom and volumes by 2% on average. Its competing phases and elements may have used one too. Put on one zero, their energies agreed within 0.13 meV per atom in nine of ten, but about one magnetic run in fifty ended in another state."}, "notes": ["A learned potential took the relaxation's first steps, and DFT finished it. No distortion of lower symmetry was looked for, except any that an order of spins or orbitals brings, so the crystal may be unstable against one.", "The hull is built from a list of measured and predicted phases of these elements, in the same method. Most of those were relaxed by a learned potential and then loosely by DFT, which in a few left the potential's cell as it was.", "In our tests the cohesive energies of 22 transition metals missed by 0.4 eV per atom on average, and a compound carries its elements' errors in proportion.", "The states at the Fermi level are averaged over about 0.1 eV.", "The formation energy is relative to antiferromagnetic δ-Mn (lower in r²SCAN than its usual form), fcc Al and diamond Ge.", "Our list of phases has no other structure of this formula, so none was compared.", "r²SCAN can give a metal moments that are too large, or that the real one lacks, and can choose the wrong order."], "values": {"formation_energy_eV_per_atom": -0.094, "energy_above_hull_meV_per_atom": 103, "cohesive_energy_eV_per_atom": 3.67, "band_gap_eV": 0.0, "states_at_fermi_level_per_eV_per_atom": 0.15, "unenhanced_sommerfeld_coefficient_mJ_per_K2_per_mol_of_atoms": 0.35, "density_g_per_cm3": 5.06, "volume_Å3_per_atom": 14.9, "magnetic_order": "antiferromagnetic", "kind_of_order_is_decided_in_this_method": true, "net_moment_μB_per_formula_unit": 0.0, "dimensions_of_bonding": 3, "is_polar": false, "nearest_neighbours_Å": {"Mn–Ge": 2.42, "Mn–Al": 2.59}, "neighbours": {"Mn": "3 Ge (2 at 2.42 and 1 at 2.44 Å) and 8 Al (2 at 2.59, 4 at 2.65 and 2 at 3.07 Å)", "Al": "4 Mn (1 at 2.59, 2 at 2.65 and 1 at 3.07 Å), 4 Al (2 at 2.66, 1 at 2.76 and 1 at 2.79 Å) and 3 Ge (2 at 2.67 and 1 at 3.02 Å)", "Ge": "3 Mn (2 at 2.42 and 1 at 2.44 Å) and 6 Al (4 at 2.67 and 2 at 3.02 Å)"}, "shortest_distances_of_other_pairs_Å": {"Mn–Mn": 3.82, "Ge–Ge": 3.82}, "lowest_mixture_of_other_formulas": [{"formula": "Mn3Al5", "space_group": "I4/mmm", "share_of_atoms": 0.533, "formation_energy_eV_per_atom": -0.283, "structure_is_from": "Alexandria"}, {"formula": "Ge", "share_of_atoms": 0.25}, {"formula": "Mn3Al10", "space_group": "P6_3/mmc", "share_of_atoms": 0.217, "formation_energy_eV_per_atom": -0.214, "structure_is_from": "the Materials Project"}], "energy_above_that_mixture_meV_per_atom": 103}, "structure": {"cell": {"a": 3.82, "b": 7.846, "c": 7.956}, "sites": [["Mn", "4c", 0, 0.1894, 0.25], ["Al", "8f", 0, 0.1591, 0.5745], ["Ge", "4c", 0, 0.4997, 0.25]], "relaxed_in": "r²SCAN", "before_relaxation": {"source": "a calculated one from the Alexandria database", "space_group": "Cmcm", "cell": {"a": 3.816, "b": 7.841, "c": 7.944}, "sites": [["Mn", "4c", 0, 0.1941, 0.25], ["Al", "8f", 0, 0.1592, 0.5734], ["Ge", "4c", 0, 0.504, 0.25]]}}, "notes_on_the_results": {"notes": ["It has no gap, as the valence and conduction bands overlap, by at least 0.62 eV."]}, "run_times": {"relaxation_and_ground_state": ["The learned potential PET-OMat, first guess at the structure, which DFT may not use (8 atoms): 8 s on 4 vCPUs (Intel Xeon).", "r²SCAN single point, 8 runs (8 atoms): from 6 s (80 k-points, spin-polarised) to 38 s (384 k-points, spin-polarised, light settings) on 4 vCPUs, summing to 2.3 min.", "r²SCAN single point, 16 runs (spin-polarised): from 5 s (16 atoms, 160 k-points, light settings) to 34 s (32 atoms, 96 k-points, light settings) on 16 vCPUs, summing to 3.2 min.", "r²SCAN relaxation, 6 runs (spin-polarised): from 10 s (8 atoms, 320 k-points, 9 steps) to 26 s (16 atoms, 168 k-points, 8 steps) on 16 vCPUs, summing to 1.7 min.", "r²SCAN single point with band energies, 3 runs (16 atoms, 400 k-points, spin-polarised): from 14 s (bands at 28 k-points) to 23 s (bands at 190 k-points) on 16 vCPUs (AMD EPYC), summing to 59 s.", "Together these used 1.7 vCPU-hours."]}}